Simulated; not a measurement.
{"formula": "AlSnSbO6", "space_group": "P-31c", "property": "point defect", "of": {"defect": "O vacancy"}, "method": {"name": "DD-RSH-CAM supercell at one k-point, with the atoms held where r²SCAN left them after a search in PBEsol, and corrected for its size", "program": "Our DFT code for the hybrid's energies, with VASP 6.6.1 for the search and the defect's orbitals, our DFT code for the band gap and the permittivities, and pydefect 0.10.1 for the correction", "known_error": "Seven anion vacancies' levels were 0.2 eV from measured ones on average. Those checks against measurement, and any on this hybrid's levels in the notes, took its energies from VASP, and weren't repeated with our DFT code's, which are used here."}, "notes": ["Charges from +2 to 0 were calculated, in a supercell of 72 atoms whose images lie 10.0 Å apart. There, at one mean-value k-point, away from Γ, VASP relaxed six defect structures with PBEsol, and then, with r²SCAN, the best at each charge that the defect held. A relaxation stops, often at its first step in the second functional, once it is predicted to gain under 4 meV more in the first or 8 meV in the second, and that gain is counted. One that runs out of steps may have up to 50 meV left. The size correction (after Kumagai and Oba) uses a static permittivity of 10.7 to 12.3 by axis.", "The remaining notes are on the crystal's structure and ground state.", "The gap in r²SCAN is typically 20 to 30% too narrow, by our tests."], "caution": "Some of these results are doubtful; see the notes after them.", "values": {"host_band_gap_eV": 4.97, "stable_charges": [2, 1, 0], "further_charges_may_be_stable": true, "transition_levels": [{"charges": "+2/+1", "above_valence_band_eV": 3.45, "below_conduction_band_eV": 1.52}, {"charges": "+1/0", "above_valence_band_eV": 3.52, "below_conduction_band_eV": 1.45}]}, "structure": {"cell": {"a": 4.997, "c": 8.867}, "sites": [["Al", "2c", "1/3", "2/3", 0.25], ["Sn", "2b", 0, 0, 0], ["Sb", "2d", "2/3", "1/3", 0.25], ["O", "12i", 0.0113, 0.3521, 0.1323]], "relaxed_in": "r²SCAN", "starting_structure": "a calculated one from the Alexandria database"}, "ground_state": {"method": "r²SCAN", "program": "our DFT code", "energy_above_hull_meV_per_atom": 42, "magnetic_order": "none"}, "notes_on_the_results": {"notes": ["VASP then ran DD-RSH-CAM on three of the defect's structures and on the perfect cell, with the atoms held. Those are the states that were stable in r²SCAN or might become so, and the hybrid hasn't tested any other charge. The valence-band top is the perfect cell's highest level, moved by r²SCAN's step from its k-point to the true top, and the gap of 5.0 eV is DD-RSH-CAM's by our DFT code. These values leave out spin–orbit coupling, which hardly changes the ground state's gap. DD-RSH-CAM's share of exact exchange falls from 100% at short range to 26% at long range, which is the inverse of the crystal's electronic permittivity, and is half way between at 0.3 Å. Our DFT code then ran each of VASP's DD-RSH-CAM supercells again, with its own PAW files, starting from VASP's spins, and sought no other spin. The hybrid's energies and forces, the potentials for its size corrections and the perfect cell's levels are all our DFT code's. VASP's runs give only the shapes and heights of the defect's orbitals, which decide whether a state counts, and the atoms' shares of the spin.", "As the Fermi level rises through the gap, the defect's charge goes from +2 to +1, then 0. (+2/+1) lies 3.45 eV above the valence-band top and 1.52 eV below the conduction-band bottom. (+1/0) lies 3.52 eV above the valence-band top and 1.45 eV below the conduction-band bottom. No negative state was found to be stable in the gap.", "Counting from the valence-band top, the study from r²SCAN's energies, in HSE06's gap of 3.6 eV, has (+2/+1) at 2.23 eV; (+1/0) at 2.37 eV. That puts (+2/+1) 1.33 eV and (+1/0) 1.19 eV below HSE06's conduction-band bottom.", "At a charge of +2, its nearest Al (at first 1.90 Å away) moves about 0.25 Å outwards, its nearest Sb (at first 1.98 Å away) moves about 0.25 Å outwards, and its nearest Sn (at first 2.09 Å away) moves about 0.3 Å outwards. At a charge of +1, with one unpaired electron and 68% of the atoms' spin on one Sb and three O, its nearest Al (at first 1.90 Å away) moves about 0.25 Å outwards, its nearest Sb (at first 1.98 Å away) moves about 0.05 Å inwards, and its nearest Sn (at first 2.09 Å away) moves about 0.2 Å outwards. At a charge of 0, its nearest Al (at first 1.90 Å away) moves about 0.2 Å outwards, its nearest Sb (at first 1.98 Å away) moves about 0.25 Å inwards, and its nearest Sn (at first 2.09 Å away) moves about 0.05 Å outwards.", "At a charge of +2, DD-RSH-CAM leaves a force of 0.8 eV/Å, net of any in the perfect cell, on an atom, so that state might gain up to some tenths of an eV by relaxing.", "No run was made at a negative charge, since the search stops where PBEsol shows no level of the defect's own for more electrons, so such a state isn't ruled out.", "The charge +1 is stable by only 0.03 eV, which is within this method's error, so it may not be stable at all. In our tests on nine oxides of Zn, Cd or main-group metals, DD-RSH-CAM's gap was always wider than the measured one, by 0.7 eV on average. So this gap may be too wide, and levels may lie nearer one edge or both than is given."]}, "run_times": {"this_property": ["Our DFT code, r²SCAN DFPT permittivity and Born charges with their ground state (18 atoms, 75 k-points, further k-points of its own for the field's response): 17 s on 16 vCPUs (AMD EPYC).", "Our DFT code, RPA@r²SCAN dielectric matrix at one q-point with its ground state (18 atoms, 4 k-points, 800 empty bands, 150 eV screening cutoff): 14 s on 16 vCPUs (Intel Xeon).", "Our DFT code, DD-RSH-CAM single point (18 atoms, 75 k-points): 48 s on 16 vCPUs (Intel Xeon).", "Our DFT code, DD-RSH-CAM's screened stand-in single point with band energies (18 atoms, 75 k-points, bands at 1 k-point): 55 s on 16 vCPUs (Intel Xeon).", "Our DFT code, r²SCAN single point (18 atoms, 75 k-points): 11 s on 4 vCPUs (Intel Xeon).", "Our DFT code, HSE06 single point with band energies (18 atoms, 75 k-points, bands at 1 k-point): 76 s on 16 vCPUs (Intel Xeon).", "Our DFT code, r²SCAN single point with band energies (18 atoms, 144 k-points, bands at 4 k-points): 13 s on 4 vCPUs (Intel Xeon).", "Our DFT code, r²SCAN DFPT Γ-point phonons, permittivity and Born charges with their ground state (18 atoms, 75 k-points, further k-points of its own for the field's response): 55 s on 16 vCPUs (Intel Xeon).", "pydefect, finite-size charge corrections, 10 runs: 2 to 4 s each on 4 vCPUs, summing to 24 s.", "Our DFT code, DD-RSH-CAM single point of a supercell, 4 runs (1 k-point): from 87 s (71 atoms) to 10 min (71 atoms, spin-polarised) on 4 vCPUs (Intel Xeon), summing to 18 min.", "Its runs, timed or not, include those on the perfect crystal, and the semilocal search for the defect's structures."]}}